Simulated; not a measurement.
{"formula": "Ba2Si3O8", "space_group": "P2_1", "property": "point defect", "of": {"defect": "interstitial Si"}, "method": {"name": "r²SCAN supercell at one k-point, searched from several starting structures in PBEsol, corrected for its size, and set against HSE06's band edges", "program": "VASP 6.6.1, with our DFT code for the band edges and the permittivity, and pydefect 0.10.1 for the correction", "known_error": "This sort of defect wasn't checked systematically, but donors' levels deeper than 0.1 eV were 0.4 eV from measured ones on average, and anion vacancies' 0.6 eV; formation energies were 0.5 eV off for Schottky and Frenkel pairs, nearly all in halides, and a like calculation of neutral oxygen vacancies was 0.8 eV off."}, "notes": ["Charges from +4 to 0 were calculated, in a supercell of 104 atoms whose images lie 9.4 Å apart. There, at one mean-value k-point, away from Γ, VASP relaxed 107 defect structures with PBEsol, and then, with r²SCAN, the best at each charge that the defect held. A relaxation stops, often at its first step in the second functional, once it is predicted to gain under 4 meV more in the first or 8 meV in the second, and that gain is counted. One that runs out of steps may have up to 50 meV left. The size correction (after Kumagai and Oba) uses a static permittivity of 6.8 to 10.0 by axis.", "Each charge's spin was chosen in PBEsol, at a k-point that splits degenerate levels, so a higher one may be the true one. Only its likeliest places were calculated, so a lower one may have been missed. Only the nearest neighbours are listed, so longer bonds may be left out.", "The remaining notes are on the crystal's structure and ground state.", "The gap in r²SCAN is typically 20 to 30% too narrow, by our tests."], "caution": "Some of these results are doubtful; see the notes after them.", "values": {"stable_charges": null, "transition_levels": null, "formation_energy_with_fermi_level_at_valence_band_top_eV": null, "formation_energy_with_fermi_level_in_mid_gap_eV": null}, "structure": {"cell": {"a": 12.47, "b": 4.693, "c": 13.992, "beta": 93.49}, "sites": [["Ba", "2a", 0.0819, 0, 0.1107], ["Ba", "2a", 0.083, 0.9547, 0.6112], ["Ba", "2a", 0.356, 0.4678, 0.5308], ["Ba", "2a", 0.3568, 0.4554, 0.0329], ["Si", "2a", 0.1498, 0.0221, 0.3886], ["Si", "2a", 0.1506, 0.9311, 0.8884], ["Si", "2a", 0.2236, 0.4323, 0.7752], ["Si", "2a", 0.224, 0.5289, 0.2758], ["Si", "2a", 0.4715, 0.5256, 0.812], ["Si", "2a", 0.475, 0.5268, 0.3123], ["O", "2a", 0.0293, 0.9531, 0.4153], ["O", "2a", 0.0309, 0.0097, 0.9152], ["O", "2a", 0.1409, 0.6031, 0.8424], ["O", "2a", 0.1469, 0.356, 0.3475], ["O", "2a", 0.184, 0.8576, 0.2898], ["O", "2a", 0.1898, 0.1003, 0.7923], ["O", "2a", 0.213, 0.4494, 0.1659], ["O", "2a", 0.2135, 0.499, 0.6644], ["O", "2a", 0.2352, 0.9539, 0.9787], ["O", "2a", 0.2347, 0.9815, 0.4778], ["O", "2a", 0.3428, 0.49, 0.8272], ["O", "2a", 0.3457, 0.4971, 0.3253], ["O", "2a", 0.4649, 0.9468, 0.5886], ["O", "2a", 0.4657, 0.9443, 0.0901], ["O", "2a", 0.4962, 0.8587, 0.7855], ["O", "2a", 0.4986, 0.3592, 0.7136]], "relaxed_in": "r²SCAN", "starting_structure": "a calculated one from the Materials Project"}, "ground_state": {"method": "r²SCAN", "program": "our DFT code", "energy_above_hull_meV_per_atom": 0, "magnetic_order": "none"}, "notes_on_the_results": {"notes": ["The band edges are HSE06's, by our DFT code, 6.3 eV apart. Aligned by the mean electrostatic potential, HSE06's valence-band top lies 0.80 eV below r²SCAN's, and its conduction-band bottom 0.31 eV above r²SCAN's, whose gap is 5.17 eV with the supercell's settings. Unless it is said below, a deep level stays put while those edges move, so its depth changes by that edge's shift.", "The defect's levels aren't settled, since at a charge of +4 the whole cell rearranged. Started from the same rearrangement, the perfect supercell gains nothing that matters in PBEsol, so the rearrangement is the defect's own, and reaches too far for this cell.", "The study goes on without counting those runs of the defect, so none of the numbers below is settled. As the Fermi level rises through the gap, the defect's charge goes from +4 to +2, then +1, then 0. (+4/+2) lies 3.07 eV above the valence-band top and 3.22 eV below the conduction-band bottom. It takes more than one electron at once (negative U), and there the charge +3 lies 1.14 eV higher. (+2/+1) lies 3.95 eV above the valence-band top and 2.34 eV below the conduction-band bottom. (+1/0) lies 4.61 eV above the valence-band top and 1.67 eV below the conduction-band bottom.", "At a charge of +2, it has 3 O at 1.75 to 1.78 Å. At a charge of +1, with one unpaired electron and 53% of the atoms' spin on one Si, it has 2 O at 1.73 to 1.77 Å, and one O atom has moved 0.9 Å off its site. At a charge of +4, it has 4 O at 1.61 to 1.64 Å, and 4 O atoms have moved 2.1 to 2.3 Å off their sites. At a charge of 0, it has 2 O at 1.81 to 1.89 Å, and one O atom has moved 0.7 Å off its site.", "Formation energy, not settled: 2.18 eV with the Fermi level in mid-gap (−10.24 eV at the valence-band top and 4.45 eV at the conduction-band bottom), under the conditions of growth that favour the defect most, with a chemical potential, counted from the element at 0 K, of 0.00 eV for Si, in equilibrium with elemental Si. Under the conditions that favour it least, it costs 6.99 eV more. Where the energy is below zero, the defect would form until it had moved the Fermi level.", "At a charge of +1 the defect can capture a hole from the valence-band top, which frees 3.95 eV. Its luminescence isn't settled, since its levels aren't, so these numbers are only for information. The atoms then rearrange, by 31.4 amu^½ Å in mass-weighted distance, and give 2.13 eV to phonons, so the emission peaks at 1.82 eV. Of that relaxation, 0.44 eV is the correction for the cell's size, mostly for the ions' polarisation beyond it. The motion and its forces are only those within the cell. An atom moves by 1.5 Å or more, so that distance is too long if a like site lies nearer. By the forces that set off that motion, the phonons' mean energy is 45 meV, and so the Huang–Rhys factor is 48. That makes the band 0.73 eV wide at half its height in the cold, and 0.87 eV at 300 K. The two states' parabolas cross 0.39 eV up, which is the classical barrier to capture without light. Any error in HSE06's gap passes into these energies.", "At a charge of +4 at least one starting structure didn't settle, or rearranged the whole cell, and is left out. No run was made at a negative charge, since the search stops where PBEsol shows no level of the defect's own for more electrons, so such a state isn't ruled out.", "These further numbers aren't settled. Another state at a charge of +4 isn't counted, since the whole cell rearranged. If it is counted, then by r²SCAN's own states, at +4, +3, +2, +1 and 0, the uncounted state at a charge of +4 misses being stable by 0.02 eV."]}, "run_times": {"this_property": ["Our DFT code, r²SCAN single point (52 atoms, 12 k-points): 16 s on 16 vCPUs (AMD EPYC).", "Our DFT code, HSE06 single point with band energies (52 atoms, 6 k-points, bands at 6 k-points): 6.8 min on 32 vCPUs (AMD EPYC).", "Our DFT code, r²SCAN single point with band energies (52 atoms, 30 k-points, bands at 4 k-points): 24 s on 16 vCPUs (AMD EPYC).", "Our DFT code, r²SCAN DFPT Γ-point phonons, permittivity and Born charges with their ground state (52 atoms, 12 k-points, further k-points of its own for the field's response): 7.2 min on 16 vCPUs (AMD EPYC).", "pydefect, finite-size charge corrections, 82 runs: 2 to 4 s each on 4 vCPUs, summing to 3.8 min.", "Its runs, timed or not, include those on the perfect crystal, and any on an element, but not those behind its hull of competing phases."]}}